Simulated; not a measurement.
{"formula": "EuCuIn4", "space_group": "Cmcm", "property": "electric field gradients and quadrupole couplings", "method": {"name": "r²SCAN", "program": "dft", "known_error": "In our tests on 74 crystals, none a known magnet or with a U, 83 quadrupole couplings lay typically 10% from the measured ones, but small ones can be far off, and in four salts with nearly degenerate d orbitals Fe's Mössbauer splittings were mostly 1.6 to 3 times too large."}, "notes": ["The gradients are for atoms at rest. Vzz is the tensor's principal value of largest size. A coupling is the size of eQVzz/h, for the isotope's tabulated quadrupole moment Q (Stone, IAEA, INDC(NDS)-0833, 2021). A site's number counts its element's sites in the structure's order.", "Spin–orbit coupling is left out, which can move the gradients at and beside Eu and In. In our tests it moved some heavy elements' by next to nothing, and Bi's in Bi₂Se₃ by over half.", "We haven't compared a gradient at Eu with measurement, so the known error doesn't cover it.", "The gradients are those of the magnetic state, whose order, uneven filling of the orbitals or slight distortion can give a site a gradient or an asymmetry that the structure's symmetry forbids. Where it makes a site's atoms differ, the largest is given. An NQR line leaves out the hyperfine field of that order, which would split it.", "The remaining notes are on the crystal's structure and ground state.", "r²SCAN puts Eu's filled 4f levels too high, which narrows the gap of a compound of divalent Eu or closes it, and its volume can be 5% too small.", "r²SCAN can choose the wrong magnetic order in a metal."], "caution": "Some of these results are doubtful; see the notes after them.", "values": {"sites": {"Eu": {"Vzz_1e21_V_per_m2": 5.54, "asymmetry": 0.33, "isotope": "151Eu", "quadrupole_coupling_size_MHz": 121, "highest_NQR_line_MHz": 35.5}, "Cu": {"Vzz_1e21_V_per_m2": -0.37, "asymmetry": 0.43, "Vzz_axis": "along b (towards a neighbouring In)", "isotope": "63Cu", "quadrupole_coupling_size_MHz": 1.98, "highest_NQR_line_MHz": 1.02}, "In1": {"Vzz_1e21_V_per_m2": 6.31, "asymmetry": 0.61, "isotope": "115In", "quadrupole_coupling_size_MHz": 118, "highest_NQR_line_MHz": 19.0}, "In2": {"Vzz_1e21_V_per_m2": -10.7, "asymmetry": 0.3, "isotope": "115In", "quadrupole_coupling_size_MHz": 200, "highest_NQR_line_MHz": 33.1}, "In3": {"Vzz_1e21_V_per_m2": -8.14, "asymmetry": 0.63, "isotope": "115In", "quadrupole_coupling_size_MHz": 152, "highest_NQR_line_MHz": 24.5}}}, "structure": {"cell": {"a": 4.501, "b": 16.994, "c": 7.363}, "sites": [["Eu", "4c", 0, 0.3807, 0.25], ["Cu", "4c", 0, 0.7268, 0.25], ["In", "4a", 0, 0, 0], ["In", "4c", 0, 0.5721, 0.25], ["In", "8f", 0, 0.186, 0.0488]], "relaxed_in": "r²SCAN", "starting_structure": "a measured one from the Crystallography Open Database"}, "ground_state": {"method": "r²SCAN", "program": "dft", "energy_above_hull_meV_per_atom": 0, "magnetic_order": "antiferromagnetic"}, "notes_on_the_results": {"notes": ["At Cu, a coarser mesh of k-points changes the gradient by 13%.", "By Löwdin's projections, Cu's d orbitals hold 9.73 electrons, and dxy + dx²−y² − (dxz + dyz)/2 − dz² is +0.01, with z along the axis of Vzz. These counts move charge from anions to cations, so they compare only between sites with like neighbours, and to about 0.03 electron. A positive imbalance makes Vzz more positive, but uneven p orbitals, which aren't counted, often outweigh it.", "At Eu, In1, In2 and In3, a coarser mesh of k-points may change the gradient by up to a quarter, or by 0.04 × 10²¹ V/m² where it is small."]}, "run_times": {"this_property": ["r²SCAN single point with electric field gradients (24 atoms, 360 k-points, spin-polarised): 2.4 min on 32 vCPUs (AMD EPYC).", "r²SCAN single point with electric field gradients (24 atoms, 180 k-points, spin-polarised): 1.9 min on 16 vCPUs (AMD EPYC).", "r²SCAN single point (24 atoms, 192 k-points, spin-polarised): 3.0 min on 16 vCPUs (AMD EPYC).", "Together these used 2.6 vCPU-hours."]}}